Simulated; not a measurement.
{"compound": "Ru(C5Me5)(CO)2Cl", "formula": "C12H15ClO2Ru", "g_per_mol": 327.8, "ligands_with_charges_guessed_from_their_bond_lengths": {"C5Me5": "Cc1c(C)c(C)[c-](C)c1C, bound by 5 C", "CO": "[C-]#[O+], bound by 1 C", "Cl": "[Cl-], bound by 1 Cl"}, "crystal": "The start is a measured structure (at 150 K, Fuller et al., 2012, doi:10.1039/c1ce05439b; COD 7206909). As it's used here, it's in P2_1/c and is made of molecules, with 4 C12H15ClO2Ru in a primitive cell.", "method": "Plane-wave PAW DFT in VASP 6.6.1, at 520 eV, without spin–orbit coupling. rev-vdW-DF2 relaxed the crystal, with its cell and in its starting symmetry unless a mode at Γ proved clearly unstable, and the free molecule. r²SCAN-D4, r²SCAN+rVV10 and, in all but the dearest crystals, PBE0-D4 are single points on those structures. The compound is taken to stay this crystal and to evaporate whole: melting, other crystal forms, the loss of a ligand and decomposition weren't calculated, so a value doesn't show that it can be sublimed. Each molecule is in a cube that keeps it over 9 Å from its images, with a dipole correction. The crystal's k-mesh is 2×2×2 for its energies, in a primitive cell of 7.9×12.0×14.1 Å, and repeats over at least 10.5 Å for its relaxation. PBE0's exact exchange is cut off at 7 Å in both phases. No larger or smaller molecule was tried in the vapour. Its vibrations weren't calculated, so it has no vapour pressure, and the crystal's stability is untested.", "known_errors": ["In a check against measurements, rev-vdW-DF2 met our marks for enthalpies and temperatures, but missed our mark for changes between like compounds. They're mostly halides, carbonyls, cyclopentadienyls and β-diketonates, with no amide or alkoxide. Some vibrations, single points and gases' shapes were redone after its first scores.", "On 69 measured crystals the enthalpy's mean error was 13% in rev-vdW-DF2, 13% in r²SCAN-D4, 19% in r²SCAN+rVV10 and 11% in PBE0-D4, with biases of +8%, +3%, +17% and +3%. Part of that is the measurements', as two of one compound differ by 13% on average, in the 39 that have several. In rev-vdW-DF2 the change between 92 like pairs was off by 14 kJ/mol (81% of its mean size), with the right sign in 40 of the 53 changes of 10 kJ/mol or more.", "On 29, the kelvins at which a measured pressure is reached were off by 8%, 12%, 8% and 12%, in that order of methods, and the pressures by a mean 1.0, 1.6, 1.0 and 1.7 powers of ten. For the 16 metal-organics, hypothetical packings included, log10 of the calculated pressure over the measured one averaged +1.2, +1.9, +0.1 and +2.4, and 9 M(acac)3's entropies of sublimation were 12 to 20% too high, which r²SCAN+rVV10's high enthalpies offset.", "Hypothetical packings were off by 24% in 25 enthalpies and 15% in 6 temperatures, in rev-vdW-DF2. The worst temperature, ZrBr4's, was off by -44%.", "A second DFT program, our DFT code, repeated 44 early crystals' static energies on the same structures. It differed by a mean 1.5% in r²SCAN+rVV10, but was always lower in rev-vdW-DF2: by 4 to 7% for compounds with carbon, and by up to 18% for halides.", "In small crystals, 680 eV (six tested) or finer grids (five) moved the static energies by 0.6% at most. Another 3 Å on the least vacuum and the mesh's least repeat (eleven) moved them by up to 0.3%, or 2% in SbI3. A larger cell for the vibrations moved six crystals' entropies by up to 1.6%, and their lowest optical modes by up to 7%, but in 39 whose first cell had forces of over 0.04 eV/Å it moved the entropy by up to 6%, and in 17 of those a low mode by 10 to 58%. ", "For a random 30 early molecules of over 35 atoms, a longer search of the gas's shapes, from another seed, gained at most 0.6 kJ/mol (0.3% of the static energy). "], "spin": {"net_unpaired_electrons": "0", "about": "No other spin of the crystal's own molecule was calculated."}, "sublimation": [{"change": "Ru(C5Me5)(CO)2Cl, crystal → Ru(C5Me5)(CO)2Cl, gas", "static_energy_kJ_per_mol": {"rev-vdW-DF2": 116.8, "r²SCAN-D4": 107.8, "r²SCAN+rVV10": 122.6, "PBE0-D4": 104.7, "range": "17.9 kJ/mol, 16% of their mean size"}, "enthalpy_at_298_K_kJ_per_mol_guessed_as_2RT_less": {"rev-vdW-DF2": 111.9, "r²SCAN-D4": 102.8, "r²SCAN+rVV10": 117.7, "PBE0-D4": 99.7, "range": "18.0 kJ/mol, 17% of their mean size"}}], "parts_of_the_first_static_energy_kJ_per_mol": {"parting_the_rigid_molecules_in_rev-vdW-DF2": 121.1, "their_relaxing_in_the_gas_in_rev-vdW-DF2": -4.2, "the_D4_term_of_r²SCAN-D4": 55.4, "the_D4_term_of_PBE0-D4": 91.0}, "in_rev-vdW-DF2": {"mean_bonds_Å": {"measured": {"Ru–Cl": 2.432, "Ru–C": 2.136}, "relaxed_crystal": {"Ru–Cl": 2.434, "Ru–C": 2.147}, "gas": {"Ru–Cl": 2.406, "Ru–C": 2.151}}, "crystal": {"density_g_per_cm3": 1.695, "short_contacts_between_molecules_Å": {"Cl···H": 2.66, "C···H": 2.76, "H···H": 2.27, "Ru···O": 4.22}, "space_group": "P2_1/c", "hall_symbol": "-P 2ybc", "cell_Å_and_degrees": [11.975, 7.948, 15.616, 90.0, 120.235, 90.0], "fractional_sites": "Ru 0.7765 0.8183 0.0325; Cl 0.7992 0.0397 0.1479; O 0.6579 0.0408 0.8501; O 0.0499 0.8324 0.0679; C 0.7097 0.9628 0.9234; C 0.9453 0.8366 0.0556; C 0.4716 0.7044 0.8709; C 0.7038 0.5019 0.8720; C 0.5489 0.7674 0.0969; C 0.9196 0.4358 0.0965; C 0.8280 0.6098 0.2361; C 0.5960 0.6568 0.9609; C 0.7031 0.5705 0.9610; C 0.6301 0.6848 0.0614; C 0.8003 0.5381 0.0632; C 0.7585 0.6136 0.1255; H 0.4036 0.5978 0.8464; H 0.4856 0.7370 0.8085; H 0.4239 0.8105 0.8847; H 0.8002 0.5086 0.8797; H 0.6357 0.5705 0.8043; H 0.6752 0.3680 0.8610; H 0.4557 0.8099 0.0347; H 0.5995 0.8769 0.1440; H 0.5292 0.6788 0.1421; H 0.8969 0.3030 0.1024; H 0.9987 0.4753 0.1697; H 0.9531 0.4412 0.0426; H 0.7962 0.5011 0.2624; H 0.8085 0.7249 0.2657; H 0.9331 0.5985 0.2676"}, "gas": {"Ru(C5Me5)(CO)2Cl": {"search": "The learned potential OrbMol-v2 relaxed 32 shaken starts, with any groups turned, and no other isomer tried. DFT relaxed the shape that it has in the crystal's start, and the potential's lowest. The first ended lower, by 0.5 kJ/mol. One ring was then turned halfway to its next atom and it was relaxed again, which gained under 0.3 kJ/mol, if anything.", "ligand_atoms_at_bonding_distance": "Ru has 7 C and 1 Cl", "dipole_D": 7.49, "structure_Å": "Ru 0.263 -0.187 0.297; Cl -0.709 0.008 2.490; O 3.017 0.713 1.192; O 0.945 -3.124 0.615; C 1.954 0.340 0.895; C 0.697 -1.988 0.545; C 1.097 2.586 -1.440; C 1.256 -0.241 -2.908; C -1.603 2.613 0.333; C -1.336 -1.921 -2.118; C -3.080 -0.123 -0.079; C 0.129 1.460 -1.259; C 0.228 0.163 -1.899; C -1.069 1.487 -0.487; C -0.972 -0.580 -1.566; C -1.756 0.214 -0.679; H 0.824 3.175 -2.333; H 2.123 2.221 -1.586; H 1.098 3.265 -0.577; H 1.396 -1.330 -2.928; H 2.232 0.218 -2.695; H 0.952 0.076 -3.921; H -0.862 3.415 0.454; H -1.889 2.259 1.336; H -2.499 3.046 -0.145; H -1.861 -1.801 -3.081; H -2.000 -2.474 -1.441; H -0.447 -2.541 -2.302; H -3.875 0.496 -0.529; H -3.072 0.067 1.006; H -3.342 -1.178 -0.237"}}}, "run_times": ["r²SCAN single point on a molecule, to choose its spin, in VASP (31 atoms): 52 s on 16 vCPUs (AMD EPYC).", "rev-vdW-DF2 relaxation of a crystal and its cell in VASP (124 atoms): 1,424 s on 16 vCPUs (AMD EPYC).", "single points on a crystal, up to r²SCAN+rVV10, in VASP (124 atoms): 394 s on 16 vCPUs (AMD EPYC).", "single points on a crystal, up to PBE0, in VASP (124 atoms): 3,337 s on 32 vCPUs (AMD EPYC).", "rev-vdW-DF2 single point on a molecule in its crystal's shape, in VASP (31 atoms): 109 s on 16 vCPUs (AMD EPYC).", "a search of a molecule's shapes, with the learned potential OrbMol-v2 (31 atoms): 133 s on 8 vCPUs (AMD EPYC).", "rev-vdW-DF2 relaxation of a molecule in VASP, 3 runs (31 atoms): 1,050 to 1,301 s each on 16 vCPUs (AMD EPYC, Intel Xeon).", "single points on a molecule, up to r²SCAN+rVV10, in VASP (31 atoms): 258 s on 16 vCPUs (AMD EPYC).", "single points on a molecule, up to PBE0, in VASP (31 atoms): 172 s on 16 vCPUs (AMD EPYC)."]}